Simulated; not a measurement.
{"formula": "ZnSiP2", "space_group": "I-42d", "property": "point defect", "of": {"defect": "O on P's site"}, "method": {"name": "r²SCAN supercell at one k-point, searched from several starting structures in PBEsol, corrected for its size, and set against HSE06's band edges", "program": "VASP 6.6.1, with our DFT code for the band edges and the permittivity, and pydefect 0.10.1 for the correction", "known_error": "Twenty donors' levels were 0.15 eV from measured ones on average, but the seven deeper than 0.1 eV were 0.4 off and the worst 1.4; formation energies were 0.5 eV off for Schottky and Frenkel pairs, nearly all in halides, and a like calculation of neutral oxygen vacancies was 0.8 eV off."}, "notes": ["Charges from +1 to −1 were calculated, in a supercell of 48 atoms whose images lie 10.0 Å apart. There, at one mean-value k-point, away from Γ, VASP relaxed eight defect structures with PBEsol, and then, with r²SCAN, the best at each charge that the defect held. A relaxation stops, often at its first step in the second functional, once it is predicted to gain under 4 meV more in the first or 8 meV in the second, and that gain is counted. One that runs out of steps may have up to 50 meV left. The size correction (after Kumagai and Oba) uses a static permittivity of 11.2 to 11.3 by axis.", "O₂ is taken as no richer than at 1000 K and 1 bar, and all else is at 0 K.", "Only the nearest neighbours are listed, so longer bonds may be left out.", "The remaining notes are on the crystal's structure and ground state.", "The gap in r²SCAN is typically 20 to 30% too narrow, by our tests."], "caution": "Some of these results are doubtful; see the notes after them.", "values": {"host_band_gap_eV": 1.99, "stable_charges": [1, -1], "transition_levels": [{"charges": "+1/-1", "above_valence_band_eV": 1.59, "below_conduction_band_eV": 0.4}], "formation_energy_with_fermi_level_at_valence_band_top_eV": {"+1": 0.97, "0": 2.96, "-1": 4.16}, "formation_energy_with_fermi_level_in_mid_gap_eV": 1.97, "growth_for_these_energies": {"favours_the_defect": "most", "chemical_potentials_from_elements_at_0_K_eV": {"O": -4.42, "P": -0.69}, "in_equilibrium_with": ["elemental Zn", "solid SiO₂ from the Materials Project"]}, "capture_of_a_carrier": {"charge_before": -1, "captures": "hole", "zero_phonon_line_eV": 1.2, "relaxation_energy_eV": 0.31, "mean_phonon_energy_meV": 39, "huang_rhys_factor": null, "classical_barrier_to_nonradiative_capture_eV": 0.64, "emission_peak_if_radiative_eV": 0.89, "emission_width_at_300_K_eV": 0.32}}, "structure": {"cell": {"a": 5.378, "c": 10.466}, "sites": [["Zn", "4a", 0, 0, 0], ["Si", "4b", 0, 0, 0.5], ["P", "8d", 0.2668, 0.25, 0.125]], "relaxed_in": "r²SCAN", "starting_structure": "a calculated one from the Open Quantum Materials Database"}, "ground_state": {"method": "r²SCAN", "program": "our DFT code", "energy_above_hull_meV_per_atom": 0, "magnetic_order": "none"}, "notes_on_the_results": {"notes": ["Aligned by the mean electrostatic potential, HSE06's valence-band top lies 0.33 eV below r²SCAN's, and its conduction-band bottom 0.10 eV above r²SCAN's, whose gap is 1.57 eV with the supercell's settings. Unless it is said below, a deep level stays put while those edges move, so its depth changes by that edge's shift.", "The level (+1/−1) takes more than one electron at once (negative U), and there the charge 0 lies 0.39 eV higher.", "At a charge of +1, it has 2 Si at 1.71 Å, where P had 2 Si at 2.26 Å and 2 Zn at 2.36 Å (of which 2 Zn are now 3.24 to 3.28 Å away), and lies 0.7 Å off the site. At a charge of −1, it has 1 Si at 1.64 Å and 2 Zn at 2.12 Å, where P had 2 Si at 2.26 Å and 2 Zn at 2.36 Å (of which 1 Si is now 2.92 Å away), and lies 0.8 Å off the site.", "At a charge of −1 the defect can capture a hole from the valence-band top, which frees 1.20 eV. The atoms then move, by 10.0 amu^½ Å in mass-weighted distance, and give 0.31 eV to phonons, so the emission peaks at 0.89 eV. Of that relaxation, 0.03 eV is the correction for the cell's size, mostly for the ions' polarisation beyond it. The motion and its forces are only those within the cell. By the forces that set off that motion, the phonons' mean energy is 39 meV, and so the Huang–Rhys factor is 8.0. That makes the band 0.26 eV wide at half its height in the cold, and 0.32 eV at 300 K. The two states' parabolas cross 0.64 eV up, which is the classical barrier to capture without light. Any error in HSE06's gap passes into these energies. This capture is at the level (0/−1), 1.20 eV above the valence-band top and 0.79 eV below the conduction-band bottom. That isn't among the levels above, since the state at a charge of 0 misses being stable by 0.39 eV where it comes nearest. In that state, with one unpaired electron and 53% of the atoms' spin on two Zn, two Si and one O, it has 2 Si at 1.72 Å, where P had 2 Si at 2.26 Å and 2 Zn at 2.36 Å (of which 2 Zn are now 3.09 to 3.17 Å away), and lies 0.7 Å off the site. Stiff modes rule the phonons' mean energy, and far softer ones the atoms' motion, so that Huang–Rhys factor can't be trusted. In our tests in GaN, this method's emission peaks were 0.15 to 0.9 eV too low.", "These further numbers aren't settled. At a charge of 0 the search for a trapped electron found one that is bound by 0.07 eV, but only 25% of it lies on its leading atom. The distortion that traps the electron costs 0.76 eV, so that its light would peak at 1.16 eV."]}, "run_times": {"this_property": ["Our DFT code, r²SCAN single point (8 atoms, 75 k-points): 4 s on 4 vCPUs (AMD EPYC).", "Our DFT code, HSE06 single point with band energies (8 atoms, 75 k-points, bands at 2 k-points): 25 s on 16 vCPUs (AMD EPYC).", "Our DFT code, r²SCAN single point with band energies (8 atoms, 147 k-points, bands at 4 k-points): 4 s on 4 vCPUs (AMD EPYC).", "Our DFT code, r²SCAN DFPT Γ-point phonons, permittivity and Born charges with their ground state (8 atoms, 5×5×5 k-mesh, further k-points of its own for the field's response): 18 s on 16 vCPUs (AMD EPYC).", "pydefect, finite-size charge corrections, 12 runs: 1 to 3 s each on 4 vCPUs (AMD EPYC), summing to 26 s.", "Its runs, timed or not, include those on the perfect crystal, and any on an element, but not those behind its hull of competing phases."]}}